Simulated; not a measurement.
{"material": "amorphous B₄₃N₂₉C₂₈ at 3.231 g/cm³", "nominal_atomic_percent": {"B": 43.0, "C": 28.0, "N": 29.0}, "how_its_cells_were_made": "Learned potentials (NEPs) cooled 6 melts of about 100 atoms (starting temperature 4800 to 5900 K) at 12 to 51 K/ps, at the stated density. Of several coolings of each, the amorphous one of lowest energy was annealed by the learned potential PET-MAD. The amorphous ones were 5 from NEP89. VASP, in r²SCAN+rVV10 without spin, then relaxed each glass's atoms at 0 K. Springs hindered gas molecules from forming while it was hot. The density is an input. So fast a quench leaves far more dangling bonds than a real film has, and the composition may really crystallise or unmix.", "remarks": ["Some of these results are doubtful; see the notes after them."], "cell": "Number 2 of 5. One cell's values scatter about the glass's.", "atoms_in_the_cell": {"B": 43, "C": 28, "N": 29}, "structure": {"method": "A learned potential's quench, last relaxed in r²SCAN+rVV10 by our DFT code.", "cubic_cell_side_angstrom": 8.529, "positions_angstrom": {"B": [[4.81, 0.86, 1.39], [7.66, 0.72, 0.09], [7.26, 3.14, 4.33], [5.62, 4.11, 7.16], [2.62, 2.48, 2.64], [3.36, 4.57, 4.98], [4.94, 3.0, 3.54], [7.11, 4.95, 2.67], [7.08, 1.02, 2.97], [0.52, 1.46, 4.57], [7.28, 6.66, 6.34], [6.1, 7.73, 4.69], [5.15, 5.94, 8.39], [3.19, 5.04, 7.38], [2.56, 8.33, 5.03], [1.81, 4.31, 1.52], [5.67, 5.14, 4.65], [4.56, 0.59, 6.36], [8.26, 2.68, 1.29], [4.13, 6.62, 3.55], [0.92, 3.65, 5.44], [5.58, 1.96, 8.14], [7.12, 4.54, 0.35], [1.11, 1.39, 6.46], [1.88, 7.21, 3.34], [3.18, 0.34, 1.56], [1.58, 3.44, 7.82], [0.03, 8.09, 4.83], [4.24, 0.56, 3.15], [0.71, 0.55, 2.22], [1.93, 1.78, 0.41], [7.01, 1.19, 6.2], [1.74, 6.97, 0.85], [3.08, 2.19, 4.96], [5.97, 3.02, 2.06], [1.52, 6.19, 5.83], [8.45, 6.78, 1.91], [8.02, 5.69, 4.35], [4.26, 6.68, 6.02], [4.09, 4.65, 2.48], [1.47, 3.36, 3.54], [2.92, 8.35, 7.6], [7.69, 2.95, 6.95]], "C": [[5.54, 8.07, 0.97], [6.0, 7.5, 2.25], [0.46, 8.53, 8.09], [0.39, 7.14, 8.24], [8.44, 5.6, 2.84], [3.94, 3.33, 0.54], [7.64, 6.94, 0.53], [6.71, 8.03, 0.04], [8.11, 5.43, 6.71], [4.65, 6.17, 2.1], [3.19, 3.7, 1.73], [0.84, 6.1, 7.27], [1.16, 4.81, 2.96], [6.58, 5.85, 0.65], [4.45, 4.49, 8.1], [1.63, 0.68, 7.74], [3.17, 7.71, 0.49], [5.87, 8.49, 3.3], [1.78, 5.1, 7.94], [2.12, 5.7, 3.26], [6.37, 7.59, 7.13], [4.44, 6.96, 0.78], [3.08, 2.51, 8.17], [7.27, 4.32, 7.39], [4.18, 1.77, 7.4], [5.38, 3.11, 5.91], [5.09, 2.34, 0.98], [6.17, 6.05, 2.07]], "N": [[0.22, 2.88, 4.31], [7.21, 3.71, 1.57], [1.38, 7.39, 4.86], [5.38, 6.48, 7.01], [4.82, 3.96, 4.84], [8.49, 0.54, 3.57], [0.69, 2.86, 6.71], [3.35, 5.33, 3.69], [0.97, 3.03, 0.68], [7.47, 7.05, 4.93], [0.42, 5.1, 5.45], [4.31, 2.06, 5.97], [2.36, 3.52, 4.96], [1.69, 5.49, 0.75], [2.08, 1.23, 1.87], [6.92, 4.66, 4.25], [6.74, 2.59, 5.63], [3.82, 1.98, 3.6], [3.29, 7.94, 3.64], [8.38, 0.75, 5.8], [6.39, 2.39, 3.34], [3.12, 5.64, 6.03], [1.09, 7.61, 2.11], [3.52, 8.03, 6.2], [5.11, 6.53, 4.69], [7.0, 1.74, 7.68], [5.96, 0.08, 6.09], [2.0, 1.2, 5.15], [7.95, 1.25, 1.56]]}}, "density": {"method": "It's an input.", "g_per_cm3": 3.23}, "pressure": {"method": "The static pressure at that density, in r²SCAN+rVV10 by our DFT code.", "known_error": "It was within 1.5 GPa of VASP's in 19 films. It depends on the quench, and isn't a prediction of a deposited film's stress.", "caution": "Some of these results are doubtful; see the notes after them.", "gpa": 22.1, "notes_on_the_results": {"caution": ["At this density the quenched network is strongly compressed, so the values below aren't those of a film that is free of stress."]}}, "thermal_conductivity": {"method": "Calculated by the harmonic theory of Allen and Feldman, in r²SCAN+rVV10 without spin, by our plane-wave PAW DFT code. That relaxed the cell's atoms again at its volume, to 0.003 eV/Å, and found its force constants by perturbation theory, at 500 eV and the k-point (¼, ¼, ¼). They were interpolated to 4×4×4 wavevectors, with the long-ranged forces of the Born charges. A mode's diffusivity sums its couplings to the others by the heat flux, and we gave that sum's delta function a Gaussian's standard deviation of 2.8 meV, which is four spacings of the lower half of the modes. The modes have Bose–Einstein statistics, and the structure is frozen at every temperature. Anharmonicity, the long free paths of sound waves, any electrons' heat and a film's interfaces are left out.", "known_error": "It failed its check, and can read far too low. For 17 films of silicon nitride, silicon and carbon at room temperature, it gave a median 0.7 of the measured value, and 0.4 to 1.0 for eight in ten. It told them apart no better than one constant does. Hydrogenated silicon came out at a third of the measured value, and a bulk diamond-like carbon at under a tenth. Three carbon films read 0.8 to 1.5 at room temperature, and 0.4 to 0.9 at 100 K.", "cautions": ["Some of these results are doubtful; see the notes after them."], "at_300_k_w_per_m_k": 2.44, "along_x_y_and_z_at_300_k_w_per_m_k": [2.5, 2.6, 2.22], "by_temperature_w_per_m_k": {"100 K": 0.492, "150 K": 1.0, "200 K": 1.54, "250 K": 2.02, "300 K": 2.44, "400 K": 3.06, "500 K": 3.46, "600 K": 3.73}, "notes_on_the_results": {"cautions": ["In this cell, halving or doubling the Gaussian changes the value at 300 K by 15%.", "In this cell, halving or doubling the Gaussian changes the value at 100 K by 44%."]}}, "dielectric_response": {"method": "Perturbation theory in r²SCAN+rVV10 by our DFT code, on a shifted 2×2×2 mesh, with the ions' part from the harmonic modes at Γ. One soft mode can dominate that part in a cell.", "known_error": "These weren't checked against measurements, and defect levels in a quenched cell's gap can inflate them. In 16 cells the electronic constant was a median 7% above that of a method in VASP, and the static one 11%.", "electronic_dielectric_constant": 7.07, "static_dielectric_constant": 11.2, "mean_born_charges_e": {"B": 1.81, "C": -0.6, "N": -2.1}}, "notes_on_the_results": {"remarks": ["1 of the 6 melts ended with crystallites or stacked layers, and is left out."]}, "run_times": ["r²SCAN+rVV10 relaxation, perturbation theory with a field and Allen–Feldman sums in our DFT code (100 atoms): 348 s on 16 vCPUs (AMD EPYC)."]}